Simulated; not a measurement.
{"formula": "CaCoRhSi2", "space_group": "I-4m2", "property": "Bader charges", "method": {"name": "r²SCAN, with Bader's analysis of the density", "program": "our DFT code", "known_error": "In our tests on over 100 crystals, our DFT code's and VASP's mean charges of an element differed by 0.01 e in the median, and by about 0.3 e at most, in perchlorates, where our DFT code's match a calculation with all the electrons."}, "notes": ["A Bader charge is not an oxidation state: in a salt it's usually smaller, and in an alloy it also counts how the atoms share the space.", "Our own script averages the atoms' charges, and gives any maximum of the density on a bond between two like atoms of a non-metal or metalloid to those atoms.", "Electrons between the atoms, as in an electride, count as an atom's unless the density has a maximum there.", "The remaining notes are on the crystal's structure and ground state.", "r²SCAN puts the magnetic metals Cr, Fe and Co too low in energy beside many of their compounds, so one that has been made can seem unstable, most of all where that element is among its competing phases."], "structure": {"cell": {"a": 3.974, "c": 9.967}, "sites": [["Ca", "2a", 0, 0, 0], ["Co", "2c", 0, 0.5, 0.25], ["Rh", "2d", 0, 0.5, 0.75], ["Si", "4e", 0, 0, 0.3707]], "relaxed_in": "r²SCAN", "starting_structure": "a calculated one from the Open Quantum Materials Database"}, "values": {"mean_charges_e": {"Ca": 1.39, "Co": -0.37, "Rh": -1.34, "Si": 0.16}, "mean_basin_volumes_Å3": {"Ca": 12.5, "Co": 14.3, "Rh": 20.4, "Si": 15.7}}, "ground_state": {"method": "r²SCAN", "program": "our DFT code", "energy_above_hull_meV_per_atom": 21, "magnetic_order": "none"}, "run_times": {"this_property": ["Our DFT code, r²SCAN single point with Bader charges (5 atoms, 1,125 k-points): 18 s on 4 vCPUs (AMD EPYC)."]}}